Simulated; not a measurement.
{"material": "amorphous Zr₇₃W₂₇", "family": "amorphous metals", "design": {"base": "Zr", "second": "W", "second_percent": 27, "third": null, "third_percent": 0, "fourth": null, "fourth_percent": 0}, "nominal_atomic_percent": {"W": 27.0, "Zr": 73.0}, "method": "One cell of this glass, which learned potentials quenched from the melt and DFT then relaxed. One cell's values scatter about the glass's. So fast a quench leaves more disorder than a real glass has, and the composition may really crystallise or unmix. VASP then calculated the cells in r²SCAN at one k-point, without spin. A cell counts as relaxed if no force is over 0.15 eV/Å. For the moduli, our DFT code relaxed the atoms of this cell further, to a tolerance of 0.01 eV/Å, in r²SCAN at one k-point, at VASP's volume and with spin treated as in VASP. No atom moved by more than 0.07 Å. Our DFT code then relaxed the atoms again under each of six strains, at ±1%. A cell gives no moduli if an atom then moves by over 0.15 Å. One k-point is coarse for a metal, so a finer mesh could move the moduli either way. The moduli are Voigt's averages, an upper bound. Neighbours are counted within the mean of their solid-angle shells, and their means are over the atoms. The mean bond length averages each kind of bond's median. The formation energy is from the elements' crystals and molecules, whose runs had their own cutoff and k-meshes, with no correction.", "check_against_measurements": {"summary": "Against measurements on amorphous metals, this method's mean error, and its root-mean-square error in a change, were: density 3% high and 9% (31 cases); Young's modulus 9% low and 17% (58 cases, and 2 with no value). Over amorphous materials of all sorts, they were 1% high and 2% for 50 bond lengths, and 1% high and 13% for 53 coordination numbers. No formation energy or thermal conductivity was compared. Magnetisations were compared almost only for alloys rich in Fe, Co and Ni. The spins start parallel, so a dilute alloy can keep a moment here and really be no ferromagnet, as Co₄₅Y₅₅ did, with 0.12 T. Moduli for which DFT relaxed the atoms under strain, as here, weren't compared with measurements. In those that were, a learned potential proposed how the atoms shift, which relaxes them less fully, and so gives stiffer values. So this record's method is probably further below measured moduli, on average, than that comparison shows.", "properties": {"density": {"bar": "missed, with an error in a change of 9%, against a bar of 5.5% and 80% for predicting no change", "least_change_taken_as_resolved": "10%"}, "Young's modulus": {"bar": "unchecked", "least_change_taken_as_resolved": "22%"}}}, "atoms_in_the_cell": {"W": 27, "Zr": 73}, "density_g_per_cm3": 9.066, "youngs_modulus_gpa": 66.976, "mean_coordination": 12.54, "mean_bond_length_angstrom": 3.133, "formation_energy_ev_per_atom": 0.206, "bulk_modulus_gpa": 112.898, "shear_modulus_gpa": 23.901, "failures": [], "structure_from_the_learned_potential": {"cubic_cell_side_angstrom": 12.886, "positions_angstrom": {"W": [[10.405, 7.467, 6.657], [3.841, 0.55, 9.915], [5.096, 12.286, 4.509], [2.089, 1.904, 11.024], [9.01, 9.465, 7.701], [10.046, 11.958, 8.196], [6.68, 3.364, 6.911], [4.516, 3.578, 11.25], [7.83, 12.183, 3.203], [8.794, 0.427, 10.768], [7.558, 11.658, 8.858], [7.102, 9.408, 10.121], [9.591, 2.99, 9.994], [2.979, 5.323, 4.83], [1.678, 9.519, 10.004], [5.284, 3.868, 0.877], [1.918, 4.486, 10.583], [3.615, 3.859, 2.855], [6.332, 10.133, 3.851], [3.739, 10.525, 5.956], [4.909, 6.056, 2.244], [1.499, 10.373, 7.385], [11.243, 2.636, 7.963], [10.059, 6.7, 1.423], [1.699, 7.008, 10.39], [4.142, 5.789, 9.813], [0.228, 9.387, 3.19]], "Zr": [[9.387, 4.664, 7.318], [6.169, 11.379, 11.627], [0.098, 7.765, 8.018], [11.225, 4.25, 1.774], [5.759, 0.26, 7.086], [4.308, 1.24, 12.84], [7.674, 1.91, 5.013], [12.451, 1.313, 2.886], [4.325, 2.58, 5.422], [9.497, 10.495, 10.939], [10.43, 12.304, 0.453], [11.773, 7.898, 11.19], [11.225, 9.094, 1.096], [0.907, 2.517, 8.549], [6.271, 6.078, 11.982], [1.705, 8.734, 0.131], [4.339, 10.946, 8.963], [1.069, 2.369, 5.568], [6.262, 4.684, 4.203], [9.3, 8.969, 4.117], [11.426, 0.501, 10.232], [2.01, 5.337, 7.65], [1.916, 3.395, 0.58], [12.332, 5.261, 6.199], [10.82, 11.377, 3.165], [6.23, 9.756, 6.822], [3.238, 9.912, 3.169], [9.332, 1.69, 2.61], [11.78, 10.133, 8.929], [9.394, 5.602, 4.273], [8.745, 1.435, 7.781], [11.991, 5.292, 9.295], [8.072, 10.261, 1.318], [2.798, 0.201, 6.919], [0.474, 0.745, 0.041], [10.189, 2.154, 12.698], [0.796, 4.247, 3.457], [6.333, 7.363, 8.895], [4.971, 5.496, 6.908], [5.116, 8.646, 0.994], [0.071, 6.018, 0.141], [5.835, 1.707, 2.735], [12.574, 12.859, 7.182], [4.297, 8.573, 10.977], [10.926, 3.111, 4.909], [12.712, 10.784, 11.845], [8.444, 7.968, 12.404], [11.571, 10.0, 5.879], [1.496, 8.195, 5.343], [2.139, 6.912, 2.597], [8.084, 4.645, 1.608], [6.933, 4.424, 9.366], [7.319, 7.408, 2.707], [0.97, 11.435, 1.717], [4.713, 7.719, 4.665], [5.069, 11.725, 1.691], [4.003, 2.997, 8.531], [8.378, 11.546, 5.846], [3.347, 8.129, 7.925], [3.332, 6.059, 12.728], [11.889, 7.076, 3.542], [10.575, 0.415, 5.228], [6.375, 1.332, 9.953], [9.809, 5.223, 11.754], [7.396, 3.117, 12.055], [1.383, 12.281, 9.614], [12.371, 3.283, 11.321], [9.387, 7.296, 9.377], [7.692, 7.13, 6.139], [1.138, 11.619, 4.735], [2.766, 0.975, 2.965], [7.505, 0.432, 0.52], [2.98, 11.424, 12.055]]}}, "structure_relaxed_by_dft": {"cubic_cell_side_angstrom": 12.864, "positions_angstrom": {"W": [[10.369, 7.456, 6.596], [3.95, 0.402, 9.869], [4.978, 12.307, 4.489], [2.403, 1.993, 10.991], [9.022, 9.472, 7.663], [10.046, 11.867, 8.164], [6.662, 3.308, 7.009], [4.585, 3.61, 11.258], [7.795, 12.132, 3.188], [8.857, 0.45, 10.715], [7.505, 11.72, 8.824], [7.123, 9.421, 9.945], [9.683, 2.93, 10.038], [2.836, 5.372, 4.925], [1.705, 9.489, 9.947], [5.207, 3.889, 0.98], [1.907, 4.493, 10.514], [3.611, 3.952, 2.949], [6.296, 10.13, 3.869], [3.749, 10.42, 5.948], [4.748, 6.145, 2.266], [1.477, 10.35, 7.314], [11.288, 2.747, 7.804], [9.76, 6.804, 1.571], [1.663, 6.993, 10.344], [4.124, 5.776, 9.742], [0.215, 9.379, 3.154]], "Zr": [[9.291, 4.659, 7.33], [6.215, 11.313, 11.59], [0.091, 7.674, 7.952], [11.175, 4.378, 1.824], [5.74, 0.257, 7.085], [4.435, 1.202, 12.805], [7.621, 1.872, 5.015], [12.412, 1.307, 2.759], [4.249, 2.509, 5.408], [9.504, 10.481, 10.886], [10.601, 12.298, 0.474], [11.747, 7.944, 11.048], [11.282, 9.01, 1.048], [0.995, 2.441, 8.569], [6.26, 6.009, 12.087], [1.774, 8.735, 0.097], [4.326, 10.79, 8.917], [0.933, 2.359, 5.542], [6.19, 4.595, 4.241], [9.149, 8.972, 4.132], [11.457, 0.509, 10.174], [1.941, 5.262, 7.665], [2.039, 3.484, 0.559], [12.233, 5.168, 6.191], [10.778, 11.277, 3.153], [6.237, 9.736, 6.798], [3.171, 9.998, 3.194], [9.343, 1.643, 2.647], [11.836, 10.091, 8.858], [9.269, 5.646, 4.274], [8.766, 1.413, 7.733], [11.914, 5.253, 9.355], [8.128, 10.175, 1.355], [2.818, 0.158, 6.947], [0.721, 0.781, 12.851], [10.166, 2.15, 12.76], [0.778, 4.198, 3.382], [6.29, 7.334, 8.878], [4.96, 5.491, 6.836], [5.031, 8.663, 1.012], [0.023, 6.088, 0.075], [5.856, 1.671, 2.73], [12.605, 12.839, 7.177], [4.345, 8.501, 10.959], [10.814, 3.15, 4.863], [12.705, 10.73, 11.774], [8.34, 8.024, 12.324], [11.562, 9.973, 5.826], [1.442, 8.185, 5.33], [1.955, 6.928, 2.602], [8.01, 4.532, 1.759], [7.027, 4.471, 9.479], [7.179, 7.391, 2.667], [1.007, 11.469, 1.612], [4.632, 7.754, 4.677], [5.08, 11.678, 1.682], [4.102, 2.968, 8.506], [8.33, 11.59, 5.816], [3.313, 8.041, 7.876], [3.272, 6.101, 12.674], [11.753, 7.106, 3.668], [10.683, 0.385, 5.223], [6.45, 1.458, 9.953], [9.794, 5.258, 11.836], [7.392, 3.103, 12.152], [1.403, 12.255, 9.628], [12.361, 3.317, 11.463], [9.333, 7.265, 9.383], [7.619, 7.113, 6.103], [1.094, 11.698, 4.69], [2.796, 0.978, 2.863], [7.596, 0.315, 0.506], [3.109, 11.313, 12.017]]}}, "run_times": ["tight r²SCAN relaxation in our DFT code, 6 runs (100 atoms): 34 to 99 s each on 16 vCPUs (AMD EPYC, Intel Xeon).", "r²SCAN relaxations in our DFT code at a strain of each sign, 21 runs (100 atoms): 63 to 235 s each on 16 vCPUs (AMD EPYC, Intel Xeon)."]}